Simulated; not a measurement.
{"material": "amorphous SiO₂/largely crystalline HfO₂ with an oxide layer of 75% Nd and 25% Sm", "family": "dipole layers between amorphous silica and largely crystalline hafnia", "design": {"dopant": "Sm", "codopant": "Nd", "share": 75}, "added_cations_1e14_per_cm2": {"Nd": 5.44, "Sm": 1.81}, "method": "Learned potentials made this structure. NEP89 quenched the two films, and PET-MAD relaxed them, and then, with every mass set to 25 u, melted the middle of the stack at 5000 K, held it at 3200 K for 4.5 ps, cooled it to 1400 K in 9 ps and then to 100 K, and relaxed it. r²SCAN in our DFT code at 500 eV (PAW, Γ point, dipole correction) then relaxed it for up to 12 steps, towards 0.12 eV/Å. Atoms tagged 0 stayed where the potentials put them, and those tagged 2 moved as one body. The undoped stacks' and crystalline oxides' values were calculated beforehand in our DFT code, with the same PAW files. A threshold shift is the vacuum step of a blank, which is the same stack with a layer of HfO₂, less this stack's. The learned potential is poor for open 4f shells, so it melted La in place of Nd, and only the DFT relaxation tells the two apart. There Nd is trivalent, with its 4f electrons held in the core, so their levels are left out of the gap. The learned potential is poor for open 4f shells, so it melted Y in place of Sm, and only the DFT relaxation tells the two apart. There Sm is trivalent, with its 4f electrons held in the core, so their levels are left out of the gap.", "check_against_measurements": "This method missed its check: for six elements, differences between mean shifts were 0.32 V off, where 0.25 was allowed and predicting no change gives 0.44. That supports a large change's direction, and not its size. The other quantities are unchecked. No measured shift was compared for Nd. No measured shift was compared for Sm.", "limits": "There is no silicon channel, gate metal or fixed charge, and the layer was put at the interface by hand. The potentials have no explicit long-range electrostatics. PET-MAD's energies favour large dipoles more than r²SCAN's do, so it probably exaggerates differences between layers. The slab's free faces can set its gap. The melt's height is fixed by an assumed volume for each oxide, which the added thickness mostly repeats.", "note": "This is one small glass. Its step scatters from glass to glass by 0.6 to 1.2 V, depending on the layer, so only the mean of many is a prediction. A state's shares are as our DFT code divides it among the atoms, and another division would give other shares.", "caution": "Some of these results are doubtful; see the notes after them.", "zero_of_the_shifts": "The blank only adds HfO₂ to HfO₂, which should shift nothing, yet its vacuum step lies 0.26 ± 0.05 V from that of the stack with no layer, for an unknown cause. So the zero of these shifts is unsure by about that much, and those from the blank were mostly more negative than the measured ones.", "threshold_shift_of_all_cells_V": {"mean": -0.48, "standard_error": 0.07, "cells": 128, "mean_from_the_stack_with_no_layer": -0.215}, "r2SCAN": {"vacuum_step_hafnia_less_silica_eV": -2.847, "slab_gap_eV": 3.402, "highest_filled_state_shares": {"Si": 0.02, "O": 0.95, "Hf": 0.02, "Nd": 0.01, "Sm": 0.0}, "lowest_empty_state_shares": {"Si": 0.0, "O": 0.4, "Hf": 0.6, "Nd": 0.0, "Sm": 0.0}, "threshold_shift_V": 1.374, "largest_force_left_eV_per_angstrom": 0.161, "dopants": {"Nd": {"effective_coordination_number": 4.89, "oxygen_bond_angstrom": 2.339, "share_of_its_oxygens_on_Si": 0.5, "share_of_its_oxygens_on_Hf": 0.54}, "Sm": {"effective_coordination_number": 6.34, "oxygen_bond_angstrom": 2.392, "share_of_its_oxygens_on_Si": 0.31, "share_of_its_oxygens_on_Hf": 0.85}}, "Si_O_Si_bridges": 40, "oxygens_on_one_Si": 16, "O_O_bonds": 0}, "structure_from_the_learned_potentials": {"cell_angstrom": [10.5, 10.5, 29.0], "elements": "Si Si O O O O O Si O O Si O O O Si O O O Si O O Si Si O O O O Si O O O O Si O Si O Si O Si O O O O O Si O Si Si Si O O Si Si O O O O O O Si O O O O O Si O Si Si O Si O O O O Hf O Hf Hf Hf O O O O O O Hf Hf Hf O O O Hf Hf Hf O O O O O Hf O O O O Hf Hf O O Hf O Hf O O O Hf Hf O O O Hf Hf O O Hf O Hf Hf O Hf O Hf O O O O O O O O O O O O Nd O O Nd Sm O Sm Nd O Nd O Nd O O O O O O O Nd", "tags": "00011101010000001100100100011011000111101101111110000000010110110001011022212212211211211212211211212222111122221212121212111122212211111111222211111111111111111111", "positions_angstrom": [[7.484, 8.54, 5.99], [7.099, 0.85, 5.978], [1.597, 6.34, 5.648], [5.047, 9.999, 11.544], [8.019, 3.032, 13.263], [8.418, 9.113, 11.362], [4.735, 9.194, 8.656], [1.983, 9.331, 11.449], [6.748, 2.186, 5.112], [9.881, 0.932, 10.991], [2.865, 2.581, 6.115], [6.34, 3.605, 7.223], [8.898, 7.745, 6.037], [1.711, 3.65, 5.678], [1.023, 4.974, 6.289], [5.766, 0.5, 6.878], [2.327, 4.356, 12.639], [9.249, 7.97, 13.587], [5.43, 6.338, 5.754], [4.28, 2.982, 5.475], [4.537, 4.372, 15.322], [6.027, 9.98, 8.129], [9.657, 0.68, 7.809], [9.23, 6.169, 15.585], [5.428, 6.012, 7.369], [2.886, 7.628, 7.604], [1.308, 4.886, 7.891], [6.824, 1.943, 13.181], [1.317, 5.729, 10.362], [9.919, 5.189, 6.097], [6.603, 0.238, 9.443], [5.356, 2.442, 13.788], [6.574, 5.019, 8.005], [10.076, 2.051, 8.603], [5.82, 3.424, 5.682], [1.798, 1.439, 9.7], [5.602, 0.705, 10.653], [7.158, 0.583, 14.006], [1.83, 4.354, 11.079], [6.456, 7.503, 5.324], [4.417, 1.525, 9.879], [9.612, 4.784, 9.416], [7.07, 8.876, 7.538], [2.683, 8.393, 12.551], [5.072, 2.886, 15.365], [6.461, 4.752, 9.563], [10.18, 7.185, 14.746], [8.175, 7.746, 12.311], [9.633, 9.841, 10.558], [3.097, 2.569, 7.714], [2.08, 8.963, 5.518], [1.762, 10.338, 6.349], [2.645, 7.499, 6.0], [8.332, 1.097, 6.998], [2.472, 10.2, 7.792], [7.482, 9.965, 5.178], [10.321, 6.966, 8.048], [2.656, 8.882, 10.036], [4.007, 6.961, 5.31], [0.363, 5.655, 8.986], [2.088, 0.314, 12.102], [2.395, 1.121, 5.594], [9.499, 9.986, 8.938], [2.994, 3.678, 10.169], [0.201, 0.15, 6.678], [9.241, 6.435, 6.927], [7.943, 5.784, 7.618], [0.318, 1.941, 10.085], [3.154, 8.936, 8.526], [0.407, 9.029, 11.126], [3.126, 2.3, 9.309], [5.884, 4.93, 5.026], [5.551, 4.279, 21.958], [5.553, 7.779, 21.951], [8.078, 0.786, 22.152], [0.482, 7.77, 19.84], [8.076, 7.784, 22.149], [4.294, 0.779, 23.535], [7.988, 9.731, 18.366], [9.544, 4.282, 23.547], [2.824, 7.776, 22.142], [0.249, 8.526, 15.49], [4.408, 6.396, 19.305], [0.304, 0.792, 21.954], [6.501, 4.318, 18.112], [8.805, 3.438, 16.632], [4.296, 4.277, 23.54], [7.645, 2.597, 17.992], [2.879, 9.8, 18.606], [5.584, 2.531, 23.915], [6.732, 6.008, 20.34], [0.3, 4.279, 21.964], [9.544, 7.782, 23.536], [5.426, 4.464, 19.737], [0.106, 4.369, 19.808], [3.145, 2.525, 23.97], [6.879, 9.615, 20.289], [8.866, 3.775, 19.219], [0.336, 9.534, 23.898], [7.957, 9.895, 16.394], [1.713, 9.53, 22.431], [0.302, 7.778, 21.953], [2.828, 0.782, 22.144], [3.146, 9.527, 23.956], [1.601, 5.97, 20.301], [0.193, 0.723, 19.718], [5.403, 0.7, 19.872], [1.19, 4.4, 18.123], [8.395, 6.037, 23.968], [9.548, 0.783, 23.538], [5.555, 0.789, 21.956], [1.709, 2.529, 22.444], [1.81, 3.621, 15.354], [5.584, 9.53, 23.902], [2.779, 6.22, 16.432], [6.96, 6.032, 22.44], [2.842, 5.273, 14.582], [8.076, 4.282, 22.161], [1.513, 9.65, 20.333], [3.146, 6.032, 23.966], [5.759, 7.775, 19.832], [6.963, 9.534, 22.439], [1.042, 2.519, 20.198], [7.005, 7.919, 18.255], [4.757, 8.483, 12.864], [6.329, 2.557, 20.142], [4.293, 7.777, 23.53], [1.708, 6.026, 22.443], [8.397, 9.533, 23.967], [2.675, 5.836, 18.36], [0.335, 6.034, 23.914], [6.96, 2.533, 22.446], [3.945, 9.49, 16.996], [0.297, 1.534, 14.397], [4.373, 9.322, 19.871], [6.457, 0.653, 18.16], [3.739, 1.189, 18.948], [4.522, 9.638, 14.388], [1.342, 0.643, 18.07], [9.769, 6.311, 19.279], [8.397, 2.532, 23.974], [5.584, 6.031, 23.907], [0.336, 2.529, 23.917], [2.825, 4.278, 22.158], [9.332, 10.328, 14.521], [9.72, 9.226, 19.26], [3.885, 1.813, 15.826], [8.216, 5.83, 17.665], [5.763, 0.106, 15.921], [3.735, 4.043, 18.693], [2.491, 2.592, 17.527], [2.663, 8.379, 15.354], [0.54, 3.242, 11.08], [2.422, 1.891, 13.587], [6.664, 7.882, 12.852], [8.119, 4.262, 10.938], [6.507, 1.736, 11.572], [3.968, 6.883, 14.052], [8.501, 6.319, 11.719], [0.949, 6.271, 14.283], [6.339, 2.361, 16.228], [8.941, 1.116, 18.797], [1.924, 7.879, 18.422], [9.945, 3.789, 14.775]]}, "structure_after_r2SCAN": {"cell_angstrom": [10.5, 10.5, 29.0], "elements": "Si Si O O O O O Si O O Si O O O Si O O O Si O O Si Si O O O O Si O O O O Si O Si O Si O Si O O O O O Si O Si Si Si O O Si Si O O O O O O Si O O O O O Si O Si Si O Si O O O O Hf O Hf Hf Hf O O O O O O Hf Hf Hf O O O Hf Hf Hf O O O O O Hf O O O O Hf Hf O O Hf O Hf O O O Hf Hf O O O Hf Hf O O Hf O Hf Hf O Hf O Hf O O O O O O O O O O O O Nd O O Nd Sm O Sm Nd O Nd O Nd O O O O O O O Nd", "tags": "00011101010000001100100100011011000111101101111110000000010110110001011022212212211211211212211211212222111122221212121212111122212211111111222211111111111111111111", "positions_angstrom": [[7.484, 8.54, 5.99], [7.099, 0.85, 5.978], [1.597, 6.34, 5.648], [5.096, 10.123, 11.551], [7.949, 3.384, 13.056], [8.356, 9.08, 11.173], [4.735, 9.194, 8.656], [1.938, 9.453, 11.428], [6.748, 2.186, 5.112], [9.829, 0.943, 10.97], [2.865, 2.581, 6.115], [6.34, 3.605, 7.223], [8.898, 7.745, 6.037], [1.711, 3.65, 5.678], [1.023, 4.974, 6.289], [5.766, 0.5, 6.878], [2.231, 4.485, 12.556], [9.021, 8.269, 13.504], [5.43, 6.338, 5.754], [4.28, 2.982, 5.475], [4.002, 4.489, 15.424], [6.027, 9.98, 8.129], [9.657, 0.68, 7.809], [9.139, 6.622, 15.547], [5.428, 6.012, 7.369], [2.886, 7.628, 7.604], [1.308, 4.886, 7.891], [6.713, 2.335, 13.009], [1.298, 5.794, 10.319], [9.919, 5.189, 6.097], [6.608, 0.277, 9.422], [5.326, 3.069, 13.523], [6.574, 5.019, 8.005], [10.076, 2.051, 8.603], [5.82, 3.424, 5.682], [1.776, 1.446, 9.713], [5.614, 0.807, 10.606], [6.973, 1.001, 13.88], [1.791, 4.41, 10.994], [6.456, 7.503, 5.324], [4.393, 1.549, 9.835], [9.643, 4.742, 9.374], [7.07, 8.876, 7.538], [2.651, 8.543, 12.546], [4.786, 3.16, 15.064], [6.407, 4.818, 9.566], [10.062, 7.558, 14.601], [8.156, 7.764, 12.168], [9.607, 9.854, 10.504], [3.097, 2.569, 7.714], [2.08, 8.963, 5.518], [1.762, 10.338, 6.349], [2.645, 7.499, 6.0], [8.332, 1.097, 6.998], [2.472, 10.2, 7.792], [7.482, 9.965, 5.178], [10.321, 6.966, 8.048], [2.663, 8.952, 10.052], [4.007, 6.961, 5.31], [0.355, 5.664, 8.954], [1.974, 0.407, 12.14], [2.395, 1.121, 5.594], [9.507, 9.973, 8.897], [2.961, 3.705, 10.135], [0.201, 0.15, 6.678], [9.241, 6.435, 6.927], [7.943, 5.784, 7.618], [0.291, 1.948, 10.077], [3.154, 8.936, 8.526], [0.38, 9.074, 11.105], [3.096, 2.311, 9.293], [5.884, 4.93, 5.026], [5.221, 4.865, 21.703], [5.224, 8.365, 21.696], [7.749, 1.372, 21.897], [0.194, 8.343, 19.595], [7.746, 8.37, 21.894], [3.965, 1.365, 23.28], [7.754, 10.276, 18.193], [9.214, 4.868, 23.292], [2.495, 8.362, 21.887], [0.225, 8.936, 15.177], [4.138, 6.975, 19.003], [-0.026, 1.378, 21.699], [6.173, 4.868, 17.845], [8.413, 3.975, 16.382], [3.966, 4.863, 23.286], [7.312, 3.133, 17.743], [2.558, 10.343, 18.284], [5.255, 3.117, 23.66], [6.434, 6.58, 20.096], [-0.03, 4.865, 21.709], [9.215, 8.368, 23.281], [5.126, 5.035, 19.474], [-0.192, 4.948, 19.542], [2.815, 3.111, 23.715], [6.573, 10.16, 20.072], [8.557, 4.394, 18.94], [0.006, 10.12, 23.643], [7.882, 10.338, 16.239], [1.383, 10.116, 22.176], [-0.027, 8.364, 21.698], [2.499, 1.368, 21.89], [2.816, 10.113, 23.701], [1.293, 6.548, 20.07], [-0.084, 1.309, 19.463], [5.1, 1.238, 19.601], [0.89, 4.982, 17.878], [8.065, 6.623, 23.714], [9.218, 1.369, 23.283], [5.226, 1.375, 21.701], [1.379, 3.115, 22.189], [1.391, 3.938, 15.152], [5.254, 10.116, 23.648], [2.529, 6.645, 16.189], [6.631, 6.618, 22.185], [2.564, 5.538, 14.389], [7.746, 4.868, 21.906], [1.256, 10.231, 20.079], [2.816, 6.618, 23.711], [5.477, 8.332, 19.56], [6.633, 10.12, 22.184], [0.742, 3.108, 19.976], [6.75, 8.46, 18.007], [4.768, 8.436, 12.643], [6.015, 3.116, 19.884], [3.964, 8.363, 23.275], [1.378, 6.612, 22.188], [8.068, 10.119, 23.712], [2.38, 6.408, 18.131], [0.005, 6.62, 23.66], [6.631, 3.119, 22.191], [3.521, 9.968, 16.645], [-0.144, 1.93, 14.222], [4.083, 9.867, 19.53], [6.212, 1.122, 17.954], [3.507, 1.704, 18.577], [4.762, 9.382, 14.301], [1.042, 1.211, 17.816], [9.472, 6.908, 19.029], [8.067, 3.118, 23.719], [5.254, 6.617, 23.652], [0.007, 3.115, 23.662], [2.495, 4.864, 21.903], [9.101, 10.616, 14.328], [9.433, 9.837, 19.17], [3.644, 1.959, 15.2], [7.929, 6.327, 17.476], [5.553, 0.373, 15.721], [3.401, 4.618, 18.566], [2.277, 3.182, 17.163], [2.601, 8.634, 14.985], [0.543, 3.245, 11.084], [1.923, 2.204, 13.434], [6.59, 7.696, 12.498], [8.094, 4.403, 10.856], [6.473, 1.965, 11.426], [3.886, 6.861, 13.786], [8.728, 6.331, 11.799], [0.736, 6.57, 14.053], [5.974, 2.736, 16.064], [8.664, 1.7, 18.568], [1.613, 8.414, 18.172], [9.628, 4.25, 14.588]]}, "notes_on_the_results": {"known_limit": "Where our DFT code holds a lanthanide's 4f shell in the core, it uses pslibrary's PAW files with an added f projector. That projector was set by agreement with VASP, so a repeat in VASP isn't wholly independent. "}, "run_times": ["melt and quench of 2 cells with the learned potential PET-MAD, 64 runs (164 atoms): 2,916 to 4,838 s each on 4 vCPUs (AMD EPYC, Intel Xeon).", "r²SCAN relaxation in our DFT code, 128 runs (164 atoms): 154 to 1,115 s each on 16 vCPUs (AMD EPYC, Intel Xeon).", "HSE06 single point in our DFT code, 4 runs (164 atoms): 474 to 1,267 s each on 16 vCPUs (AMD EPYC, Intel Xeon)."]}